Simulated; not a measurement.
{"formula": "La3FeGaS7", "space_group": "P6_3", "property": "electric field gradients and quadrupole couplings", "method": {"name": "r²SCAN", "program": "dft", "known_error": "In our tests on 74 crystals, none a known magnet or with a U, 83 quadrupole couplings lay typically 10% from the measured ones, but small ones can be far off, and in four salts with nearly degenerate d orbitals Fe's Mössbauer splittings were mostly 1.6 to 3 times too large."}, "notes": ["The gradients are for atoms at rest. Vzz is the tensor's principal value of largest size. A coupling is the size of eQVzz/h, for the isotope's tabulated quadrupole moment Q (Stone, IAEA, INDC(NDS)-0833, 2021). A site's number counts its element's sites in the structure's order.", "The remaining notes are on the crystal's structure and ground state.", "r²SCAN can choose the wrong magnetic order, or give one to a crystal that really has none."], "caution": "The crystal's structure or ground state is in some doubt; see the notes after the results.", "structure": {"cell": {"a": 10.195, "c": 6.094}, "sites": [["La", "6c", 0.1425, 0.3737, 0], ["Fe", "2a", 0, 0, 0.2074], ["Ga", "2b", "1/3", "2/3", 0.5801], ["S", "2b", "1/3", "2/3", 0.2133], ["S", "6c", 0.0885, 0.2287, 0.4512], ["S", "6c", 0.0983, 0.5792, 0.7264]], "relaxed_in": "r²SCAN", "starting_structure": "a measured one from the Crystallography Open Database"}, "values": {"sites": {"La": {"Vzz_1e21_V_per_m2": 11.2, "asymmetry": 0.79, "isotope": "139La", "quadrupole_coupling_size_MHz": 55.9, "highest_NQR_line_MHz": 11.2}, "Fe": {"Vzz_1e21_V_per_m2": 15.5, "asymmetry": 0.1}, "Ga": {"Vzz_1e21_V_per_m2": -0.97, "asymmetry": 0.24, "Vzz_axis": "along c (towards a neighbouring S)", "isotope": "69Ga", "quadrupole_coupling_size_MHz": 4.0, "highest_NQR_line_MHz": 2.02}, "S1": {"Vzz_1e21_V_per_m2": 7.8, "asymmetry": 0.01, "isotope": "33S", "quadrupole_coupling_size_MHz": 13.1, "highest_NQR_line_MHz": 6.54}, "S2": {"Vzz_1e21_V_per_m2": -4.77, "asymmetry": 0.18, "isotope": "33S", "quadrupole_coupling_size_MHz": 8.0, "highest_NQR_line_MHz": 4.02}, "S3": {"Vzz_1e21_V_per_m2": 7.65, "asymmetry": 0.1, "isotope": "33S", "quadrupole_coupling_size_MHz": 12.8, "highest_NQR_line_MHz": 6.43}}}, "ground_state": {"method": "r²SCAN", "program": "dft", "energy_above_hull_meV_per_atom": 0, "magnetic_order": "antiferromagnetic", "kind_of_order_is_decided_in_this_method": false}, "notes_on_the_results": {"notes": ["By Löwdin's projections, Ga's p orbital along the axis of Vzz holds 0.60 electrons, and the two across it 0.58 each on average. These counts move charge from anions to cations, so they compare only between sites with like neighbours, and to about 0.03 electron. In our tests an imbalance of under 0.2 electron followed the gradient poorly.", "The gradients are those of the magnetic state, whose order, uneven filling of the orbitals or slight distortion can give a site a gradient or an asymmetry that the structure's symmetry forbids. Where it makes a site's atoms differ, the largest is given. Vzz runs from +10.4 to +11.2 at La and from −4.77 to −3.38 at S2. An NQR line leaves out the hyperfine field of that order, which would split it.", "The remaining notes are on the crystal's structure and ground state.", "The magnetic order is undecided, since the states that were compared may fill their orbitals differently.", "A distortion to a lower symmetry strains the crystal by up to 0.6% and shifts atoms by up to 0.04 Å, which is averaged out in the structure that is given.", "Without a U, the gap in r²SCAN of a compound with moments on an open d shell can be several times too narrow."]}, "run_times": {"this_property": ["r²SCAN single point with electric field gradients (24 atoms, 80 k-points, spin-polarised): 1.9 min on 16 vCPUs (AMD EPYC).", "r²SCAN single point (24 atoms, 80 k-points, spin-polarised): 2.1 min on 16 vCPUs (AMD EPYC).", "Together these used 65 vCPU-minutes."]}}